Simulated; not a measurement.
{"formula": "Mg2ZnSi", "space_group": "Amm2", "property": "orbital make-up of the electronic states", "method": {"name": "r²SCAN, with Löwdin's projections of the states", "program": "our DFT code", "known_error": "In our tests on 61 crystals, our DFT code and VASP agreed within 0.05 eV on a centre and 1 point on a share nine times in ten, but another choice of orbitals often changes a share by 10 to 60% of itself, and typically moves a centre by 0.1 eV, or by 0.3 for an early metal's d and 0.7 for a metal's p."}, "notes": ["Our DFT code projects the states on free atoms' orbitals, made orthogonal by Löwdin's method, and our own script averages over energy, so counts and shares are approximate.", "A shell's centre is the mean energy of the middle 80% of its filled states, over all its element's atoms, and its marks are the means around their 10% and 90% points. Its count includes its share of the bonds, so a formally empty shell has one too.", "In our tests against measurement (in arXiv:1505.05245 and arXiv:2007.11150), r²SCAN put the d states of Zn and Cd 1.6 to 3.2 eV too high.", "Energies are from the Fermi level, and states are counted down to −17 eV. A shell may have gaps between its marks, so its centre is a mean and needn't be a level. Weight in a distant band can pull a mark far out, and the centre too.", "Densities of states are of both spins, and are converged to about 5%, except beside narrow peaks and in dips. Those at the Fermi level are averaged over about 0.1 eV, so beside a steep edge they take in its tail."], "caution": "Some of these results are doubtful; see the notes after them.", "structure": {"cell": {"a": 3.983, "b": 3.945, "c": 9.535}, "sites": [["Mg", "2a", 0, 0, 0], ["Mg", "2b", 0.5, 0, 0.2869], ["Zn", "2a", 0, 0, 0.7155], ["Si", "2b", 0.5, 0, 0.5727]], "relaxed_in": "r²SCAN", "starting_structure": "a calculated one from the Alexandria database"}, "values": {"filled_shells": {"Zn 3d": {"electrons_per_atom": 10.0, "centre_eV": -7.6, "lower_mark_eV": -7.8, "upper_mark_eV": -7.4}, "Si 3p": {"electrons_per_atom": 4.2, "centre_eV": -2.7, "lower_mark_eV": -5.8, "upper_mark_eV": -0.6}}, "states_at_the_fermi_level_per_eV_per_atom": 0.25, "mean_states_per_eV_per_atom_in_ranges_from_the_fermi_level": {"−1.5 to 0 eV": 0.42, "−0.3 to 0 eV": 0.29, "0 to 0.3 eV": 0.24, "0 to 1.5 eV": 0.2}, "shares_at_the_fermi_level_percent": {"Si 3p": 45, "Zn 3d": 1, "the rest": 55}, "states_at_the_fermi_level_per_eV_per_atom_of_its_element": {"Zn 3d": 0.007, "Si 3p": 0.45}}, "ground_state": {"method": "r²SCAN", "program": "our DFT code", "energy_above_hull_meV_per_atom": 105, "magnetic_order": "none"}, "notes_on_the_results": {"notes": ["Within 1.5 eV of the Fermi level the density of states, per eV and atom and averaged over about 0.1 eV, is highest (0.54) at −0.75 eV. It stays above half of that from −2.93 to −0.08 eV, which reaches beyond those 1.5 eV. Within 1.5 eV of the Fermi level it is lowest (0.15) at +1.00 eV.", "The rest of the states lies in shells that aren't named, such as most elements' outer s, or in no orbital, as between the atoms. At the Fermi level it is so large that the named shells are a poor description. Most metals' empty p shells aren't projected on, so their neighbours' counts and shares take in part of that weight."]}, "run_times": {"this_property": ["Our DFT code, r²SCAN single point with density of states (4 atoms, 900 k-points, 5,508-point k-mesh for the density of states): 12 s on 16 vCPUs (AMD EPYC)."]}}